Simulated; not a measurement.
{"material": "amorphous Ge₄₆S₄₀Te₁₄", "nominal_atomic_percent": {"Ge": 46.0, "S": 40.0, "Te": 14.0}, "how_its_cells_were_made": "A learned potential (a NEP) cooled 6 melts of about 100 atoms (starting temperature 1200 K) at 0.7 K/ps, under 0.3 GPa, and another, PET-MAD, annealed them. VASP, in r²SCAN+rVV10 without spin, then relaxed each glass's atoms and volume at 0 K. The melts were cooled under a load, which was chosen to bring six trial glasses near their measured densities. So fast a quench leaves more disorder than a real glass has, and the composition may really crystallise or unmix.", "cells": 6, "density": {"method": "The volume that VASP's r²SCAN+rVV10 gave after the learned potential's quench.", "known_error": "It was about 4% under the measured density in 32 chalcogenide glasses and films.", "g_per_cm3": 4.09}, "thermal_conductivity": {"method": "Calculated by the harmonic theory of Allen and Feldman, in r²SCAN+rVV10 without spin, by our plane-wave PAW DFT code. That relaxed each cell's atoms again at its volume, to 0.003 eV/Å, and found its force constants by perturbation theory, at 300 eV and Γ. They were interpolated to 4×4×4 wavevectors, with the long-ranged forces of the Born charges. Those forces are left out in cells 4 and 6, where the filled and empty levels at that k-point, which may be a defect's, lie within 0.5 eV, and the levels there are smeared by 0.05 eV. A mode's diffusivity sums its couplings to the others by the heat flux, and we gave that sum's delta function a Gaussian's standard deviation of 0.47 to 0.49 meV, which is four spacings of the lower half of the modes. The modes have Bose–Einstein statistics, and the structure is frozen at every temperature. Anharmonicity, the long free paths of sound waves, any electrons' heat and a film's interfaces are left out.", "known_error": "It usually reads low, and it failed its check on changes. For about 35 chalcogenide glasses and films at room temperature, it gave a median of about 0.75 of the measured value, and 0.6 to 1.15 for eight in ten. Most bulk selenides read about 0.7, as did Ge₂Sb₂Te₅, the best-measured film, while one laboratory's films and two Te-rich glasses mostly read high. It followed the changes among bulk Ge–Ga–Se glasses, but among like tellurides it did worse than assuming none. Other temperatures are unchecked, and many such glasses soften or crystallise below 600 K.", "numerical_tests": "In tests on about ten chalcogenide cells, another k-point moved the value at 300 K by up to 4%, and the recommended 500 eV by about 1% at most. Leaving out the Born charges' forces lowered it by 2 to 6%. VASP's force constants, with our own sum, gave 7% more in one cell. Twice the atoms moved GeSe₂'s by −1 ± 3%.", "cautions": ["Some of these results are doubtful; see the notes after them."], "at_300_k_w_per_m_k": 0.21, "its_standard_error_over_the_cells": 0.003, "by_cell_at_300_k_w_per_m_k": {"1": 0.215, "2": 0.215, "3": 0.201, "4": 0.221, "5": 0.204, "6": 0.207}, "thermal_diffusivity_at_300_k_mm2_per_s": 0.143, "by_temperature_w_per_m_k": {"100 K": 0.181, "150 K": 0.197, "200 K": 0.204, "250 K": 0.208, "300 K": 0.21, "400 K": 0.213, "500 K": 0.214, "600 K": 0.214}, "notes_on_the_results": {"cautions": ["In cell 1, some interpolated modes away from Γ are imaginary, and are left out."]}}, "minimum_thermal_conductivity": {"method": "Cahill and Pohl's formula, for comparison, with the speeds of sound from Voigt's averages of VASP's r²SCAN+rVV10 elastic constants. For those a learned potential proposed how the ions follow a strain.", "known_error": "It reads high. For about 35 chalcogenides, the value at 300 K was a median 1.3 times the measured one, and 1.1 to 2.1 for eight in ten. Such cells' Young's moduli average about 14% under the measured ones, so the speeds are probably a little low.", "longitudinal_and_transverse_speeds_km_per_s": [3.03, 1.69], "at_300_k_w_per_m_k": 0.4, "at_high_temperature_w_per_m_k": 0.41}, "thermodynamics": {"method": "Our harmonic sums over the same r²SCAN+rVV10 modes of our DFT code, at constant volume.", "known_error": "They weren't checked against measurements. They leave out anharmonicity, expansion, the glass transition and the configurational entropy.", "heat_capacity_j_per_g_k": {"100 K": 0.242, "150 K": 0.3, "200 K": 0.331, "250 K": 0.349, "300 K": 0.36, "400 K": 0.372, "500 K": 0.378, "600 K": 0.381}, "vibrational_entropy_at_300_k_j_per_k_and_mole_of_atoms": 36.3, "zero_point_energy_mev_per_atom": 32.5}, "vibrations": {"method": "Our sums over the same harmonic r²SCAN+rVV10 modes and Allen–Feldman diffusivities of our DFT code, with the cells pooled. A participation ratio is 1 where all atoms share a mode's energy equally.", "known_error": "They weren't checked against measurements. In four cells of various glasses, VASP's wavenumbers agreed within about 5 cm⁻¹ (root mean square). So small a cell describes the lowest band poorly, and overstates a localised mode's participation ratio.", "columns": ["per cent of the modes", "their mean diffusivity in mm²/s", "per cent of the conductivity at 300 K", "their mean participation ratio at Γ", "per cent of the infrared intensity at Γ, by the Born charges of cells 1, 2, 3 and 5"], "by_wavenumber_per_cm": {"0 to 50": [10.4, 0.407, 32.0, 0.36, 1.8], "50 to 100": [22.0, 0.226, 37.4, 0.43, 5.4], "100 to 150": [18.6, 0.123, 16.7, 0.37, 10.2], "150 to 200": [12.9, 0.067, 6.2, 0.24, 9.3], "200 to 250": [9.4, 0.036, 2.3, 0.12, 11.8], "250 to 300": [7.9, 0.041, 2.1, 0.1, 22.4], "300 to 350": [8.3, 0.036, 1.9, 0.09, 19.0], "350 to 400": [8.1, 0.025, 1.2, 0.08, 16.3], "400 to 450": [2.3, 0.01, 0.1, 0.05, 4.0], "450 to 500": [0.1, 0.0, 0.0, 0.02, 0.0]}}, "dielectric_response": {"method": "Perturbation theory in r²SCAN+rVV10 by our DFT code, on one shifted k-point, with the ions' part from the harmonic modes at Γ. One soft mode can dominate that part in a cell, so these are medians over cells 1, 2, 3 and 5.", "known_error": "These weren't checked against measurements, and defect levels in a quenched cell's gap can inflate them. In 99 chalcogenide cells the electronic constant was a median 6% above that of a method in VASP, and the static one 9%. In cells 1, 2, 3 and 5, the program warned that the k-points may be too few for this response.", "electronic_dielectric_constant": 11.2, "static_dielectric_constant": 22.5, "mean_born_charges_e": {"Ge": 2.28, "S": -2.16, "Te": -1.39}}, "run_times": ["r²SCAN+rVV10 relaxation, perturbation theory with a field and Allen–Feldman sums in our DFT code, 4 runs (100 atoms): 499 to 956 s each on 16 vCPUs (AMD EPYC).", "r²SCAN+rVV10 relaxation, perturbation theory and Allen–Feldman sums in our DFT code, 2 runs (100 atoms): 690 to 727 s each on 16 vCPUs (AMD EPYC)."]}